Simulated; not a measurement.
{"material": "amorphous Hf₇₁Ti₂₉ oxide", "family": "amorphous high-κ oxides", "design": {"base": "Hf", "second": "Ti", "second_percent": 29, "third": null, "third_percent": 0, "fourth": null, "fourth_percent": 0, "nitrogen": 0}, "nominal_atomic_percent": {"Hf": 23.67, "O": 66.67, "Ti": 9.67}, "method": "One cell of this glass, which learned potentials quenched from the melt and DFT then relaxed. One cell's values scatter about the glass's. Springs kept the hot anions from pairing. So fast a quench leaves more disorder than a real glass has, and the composition may really crystallise or unmix. VASP then calculated the cells in r²SCAN+rVV10 at one k-point, without spin. A cell counts as relaxed if no force is over 0.15 eV/Å. A learned potential proposes how the ions follow a strain or a field, and directions in which it slides are pinned. That can leave one cell's modulus a fifth too high. The moduli are Voigt's averages, an upper bound. Neighbours are counted within 1.32 times the cation's usual distance to its three nearest anions, and their means are over the cations. The mean bond length averages each kind of bond's median. The formation energy is from the elements' crystals and molecules, whose runs had their own cutoff and k-meshes, with no correction. The electrons' responses are plain r²SCAN's. The spectrum is of independent electrons on a finer mesh, with the empty bands raised by HSE06's shift. Tauc's line is fitted where α is 30,000 to 200,000 per cm, and no gap is given where it ends well below the cells' lowest transitions. The index is at 633 nm, from ε∞ in a finite field, with that spectrum's dispersion.", "check_against_measurements": {"summary": "Against measurements on dense films and bulk glasses of oxides and oxynitrides, this method's mean error, and its root-mean-square error in a change, were: density 1% low and 5% (45 cases); Young's modulus 18% low and 21% (29 cases); index 1% high and 3% (34 cases); dielectric constant κ 3% low and 37% (76 cases); Tauc gap 13% low and 23% (31 cases, and 1 with no value). Over amorphous materials of all sorts, they were 1% high and 2% for 50 bond lengths, and 1% high and 13% for 53 coordination numbers. No formation energy or thermal conductivity was compared.", "properties": {"density": {"bar": "met", "least_change_taken_as_resolved": "12%"}, "Young's modulus": {"bar": "missed, with an error in a change of 21% (23% among films), against a bar of 11% and 64% for predicting no change", "least_change_taken_as_resolved": "26%"}, "refractive index": {"bar": "missed, with an error in a change of 4.1% among films, against a bar of 3.5% and 19% for predicting no change", "least_change_taken_as_resolved": "7%"}, "dielectric constant κ": {"bar": "missed, with an error in a change of 37% (45% among films), against a bar of 15% and 90% for predicting no change", "least_change_taken_as_resolved": "57%"}, "Tauc gap": {"bar": "missed, with an error in a change of 23%, against a bar of 9% and 39% for predicting no change", "least_change_taken_as_resolved": "26%"}, "mean bond length": {"bar": "missed, with an error in a change of 2.7% among films, against a bar of 2% and 22% for predicting no change", "least_change_taken_as_resolved": "4%"}, "mean coordination number": {"bar": "missed, with an error in a change of 13% (15% among films), against a bar of 10% and 69% for predicting no change", "least_change_taken_as_resolved": "17%"}}}, "atoms_in_the_cell": {"Hf": 24, "O": 68, "Ti": 10}, "density_g_per_cm3": 8.302, "youngs_modulus_gpa": 161.515, "mean_coordination": 6.412, "mean_bond_length_angstrom": 2.064, "formation_energy_ev_per_atom": -3.615, "static_dielectric_constant": 23.339, "refractive_index": 2.232, "tauc_gap_ev": 4.179, "bulk_modulus_gpa": 130.371, "shear_modulus_gpa": 62.432, "electronic_dielectric_constant": 4.785, "hse06_gap_between_levels_at_gamma_ev": 3.995, "failures": [], "structure_from_the_learned_potential": {"cubic_cell_side_angstrom": 10.55, "positions_angstrom": {"Hf": [[8.079, 5.323, 3.386], [4.333, 0.844, 10.007], [0.515, 3.221, 8.173], [1.712, 6.406, 0.345], [6.417, 2.259, 5.476], [1.824, 1.185, 4.13], [7.404, 0.174, 0.582], [1.316, 4.459, 3.221], [3.036, 3.592, 6.231], [4.437, 4.14, 9.541], [9.541, 3.11, 5.258], [5.115, 7.847, 10.094], [5.493, 5.611, 5.558], [8.182, 4.902, 8.108], [0.55, 10.29, 10.092], [8.978, 3.14, 0.513], [7.979, 8.465, 8.11], [5.201, 9.307, 6.594], [2.651, 9.174, 1.78], [9.594, 0.101, 6.163], [5.275, 0.036, 2.851], [7.522, 8.528, 4.178], [2.791, 7.504, 5.0], [9.185, 7.906, 0.489]], "O": [[9.915, 4.127, 9.532], [8.113, 1.728, 9.937], [4.634, 7.381, 6.001], [1.247, 9.953, 8.185], [5.534, 1.45, 1.247], [5.737, 9.634, 4.54], [3.247, 1.576, 5.55], [9.388, 10.186, 0.624], [9.05, 6.977, 4.206], [8.136, 6.406, 1.439], [3.318, 2.598, 0.198], [6.169, 0.148, 9.543], [9.749, 8.554, 6.757], [1.594, 4.622, 7.266], [7.415, 8.682, 10.415], [9.491, 8.657, 2.359], [3.286, 9.459, 5.894], [4.985, 4.6, 3.305], [4.058, 4.931, 7.681], [2.677, 5.322, 1.954], [1.783, 7.332, 6.767], [3.355, 7.41, 0.848], [5.221, 2.4, 8.965], [0.535, 1.811, 10.024], [7.656, 4.037, 1.836], [3.519, 7.454, 8.902], [1.382, 3.245, 4.885], [0.503, 3.406, 1.508], [1.204, 6.248, 4.201], [2.57, 4.968, 9.75], [8.34, 0.014, 7.852], [2.352, 2.207, 7.795], [7.362, 2.955, 7.439], [7.26, 8.62, 6.167], [6.545, 6.593, 4.045], [5.049, 3.612, 5.881], [10.351, 1.512, 3.972], [1.054, 8.524, 0.581], [0.926, 0.536, 2.029], [8.269, 1.504, 5.345], [9.653, 4.365, 6.858], [5.945, 8.427, 8.308], [5.995, 0.757, 6.764], [3.278, 0.056, 3.092], [3.342, 5.427, 5.133], [1.085, 0.083, 5.696], [8.511, 6.705, 9.022], [5.627, 5.892, 9.662], [4.658, 9.579, 0.947], [2.756, 2.707, 2.731], [1.476, 8.647, 3.5], [9.08, 9.861, 4.364], [0.907, 6.735, 9.036], [5.479, 1.924, 3.665], [3.878, 7.722, 3.249], [8.593, 1.514, 1.949], [7.577, 3.952, 4.8], [10.251, 1.918, 6.91], [7.13, 9.812, 2.431], [0.184, 6.353, 1.702], [7.494, 4.21, 9.927], [5.711, 6.885, 1.367], [9.865, 8.78, 9.259], [3.921, 10.43, 8.18], [9.864, 4.388, 3.67], [2.483, 0.153, 0.204], [5.146, 4.303, 0.939], [6.888, 5.765, 6.932]], "Ti": [[4.333, 6.217, 2.342], [1.698, 2.1, 0.98], [4.656, 3.076, 2.316], [2.607, 6.125, 8.058], [2.59, 0.384, 6.967], [0.064, 7.425, 3.277], [0.572, 8.217, 7.863], [9.627, 0.218, 2.688], [6.782, 5.365, 0.611], [7.004, 1.412, 8.307]]}}, "structure_relaxed_by_dft": {"cubic_cell_side_angstrom": 10.538, "positions_angstrom": {"Hf": [[8.064, 5.316, 3.396], [4.313, 0.846, 9.974], [0.523, 3.217, 8.163], [1.718, 6.404, 0.344], [6.416, 2.263, 5.466], [1.816, 1.175, 4.113], [7.383, 0.16, 0.571], [1.304, 4.456, 3.213], [3.036, 3.593, 6.208], [4.44, 4.141, 9.516], [9.539, 3.096, 5.248], [5.124, 7.85, 10.098], [5.5, 5.62, 5.607], [8.195, 4.885, 8.118], [0.533, 10.268, 10.071], [8.97, 3.123, 0.521], [7.964, 8.427, 8.091], [5.198, 9.305, 6.59], [2.638, 9.179, 1.769], [9.575, 0.094, 6.173], [5.263, 0.03, 2.854], [7.51, 8.52, 4.168], [2.79, 7.509, 4.988], [9.173, 7.875, 0.479]], "O": [[9.896, 4.116, 9.521], [8.093, 1.717, 9.929], [4.614, 7.381, 6.013], [1.234, 9.94, 8.165], [5.503, 1.445, 1.239], [5.72, 9.612, 4.534], [3.248, 1.577, 5.527], [9.368, 10.159, 0.62], [9.035, 6.971, 4.203], [8.127, 6.382, 1.455], [3.279, 2.598, 0.136], [6.147, 0.141, 9.525], [9.727, 8.527, 6.74], [1.615, 4.624, 7.265], [7.386, 8.662, 10.414], [9.461, 8.635, 2.354], [3.281, 9.457, 5.872], [4.984, 4.585, 3.302], [4.083, 4.95, 7.657], [2.669, 5.326, 1.955], [1.783, 7.331, 6.751], [3.356, 7.412, 0.85], [5.221, 2.396, 8.946], [0.507, 1.803, 10.01], [7.644, 4.022, 1.85], [3.522, 7.46, 8.895], [1.379, 3.241, 4.869], [0.499, 3.401, 1.495], [1.204, 6.248, 4.187], [2.592, 4.98, 9.734], [8.326, 10.529, 7.857], [2.355, 2.207, 7.775], [7.357, 2.968, 7.443], [7.253, 8.638, 6.155], [6.531, 6.591, 4.068], [5.051, 3.618, 5.884], [10.335, 1.511, 3.955], [1.04, 8.511, 0.578], [0.923, 0.513, 2.025], [8.266, 1.494, 5.358], [9.666, 4.345, 6.857], [5.936, 8.414, 8.299], [5.996, 0.761, 6.758], [3.27, 0.06, 3.085], [3.341, 5.433, 5.117], [1.081, 0.088, 5.681], [8.506, 6.685, 9.069], [5.628, 5.886, 9.661], [4.654, 9.57, 0.945], [2.76, 2.7, 2.705], [1.469, 8.651, 3.494], [9.075, 9.846, 4.365], [0.911, 6.733, 9.022], [5.493, 1.912, 3.66], [3.875, 7.743, 3.241], [8.577, 1.506, 1.937], [7.575, 3.939, 4.813], [10.248, 1.902, 6.908], [7.127, 9.806, 2.434], [0.181, 6.355, 1.694], [7.484, 4.191, 9.926], [5.704, 6.859, 1.382], [9.839, 8.764, 9.236], [3.909, 10.423, 8.16], [9.849, 4.387, 3.66], [2.473, 0.158, 0.201], [5.145, 4.258, 0.922], [6.937, 5.82, 6.938]], "Ti": [[4.321, 6.219, 2.366], [1.703, 2.091, 0.969], [4.665, 3.064, 2.316], [2.62, 6.138, 8.036], [2.576, 0.39, 6.939], [0.062, 7.428, 3.275], [0.564, 8.202, 7.846], [9.599, 0.198, 2.68], [6.778, 5.346, 0.619], [6.987, 1.412, 8.302]]}}, "run_times": ["melt and quench on the learned potential PET-MAD-S 1.6 (with VASP's single points, to correct its pressure), 6 runs (99 to 102 atoms): 4,263 to 7,951 s each on 4 vCPUs (AMD EPYC, Intel Xeon).", "r²SCAN+rVV10 relaxation in VASP, 6 runs (99 to 102 atoms): 365 to 3,371 s each on 16 vCPUs (AMD EPYC, Intel Xeon).", "r²SCAN response to a field in VASP, 4 runs (99 to 102 atoms): 897 to 2,485 s each on 16 vCPUs (AMD EPYC, Intel Xeon).", "r²SCAN+rVV10 force constants in VASP, 4 runs (99 to 102 atoms): 770 to 1,107 s each on 16 vCPUs (AMD EPYC).", "r²SCAN+rVV10 elastic constants in VASP, 6 runs (99 to 102 atoms): 1,249 to 4,727 s each on 16 vCPUs (AMD EPYC, Intel Xeon).", "HSE06 levels in VASP, 4 runs (99 to 102 atoms): 245 to 308 s each on 16 vCPUs (AMD EPYC).", "r²SCAN optical spectrum in VASP, 4 runs (99 to 102 atoms): 593 to 1,023 s each on 16 vCPUs (AMD EPYC, Intel Xeon)."]}